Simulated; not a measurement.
{"formula": "BaCuGe", "space_group": "P2_13", "property": "orbital make-up of the electronic states", "method": {"name": "r²SCAN, with Löwdin's projections of the states", "program": "our DFT code", "known_error": "In our tests on 61 crystals, our DFT code and VASP agreed within 0.05 eV on a centre and 1 point on a share nine times in ten, but another choice of orbitals often changes a share by 10 to 60% of itself, and typically moves a centre by 0.1 eV, or by 0.3 for an early metal's d and 0.7 for a metal's p."}, "notes": ["Our DFT code projects the states on free atoms' orbitals, made orthogonal by Löwdin's method, and our own script averages over energy, so counts and shares are approximate.", "A shell's centre is the mean energy of the middle 80% of its filled states, over all its element's atoms, and its marks are the means around their 10% and 90% points. Its count includes its share of the bonds, so a formally empty shell has one too.", "Energies are from the Fermi level, and states are counted down to −12 eV, or −17 for Ba 5p, Ge 4s and Ge 4p. A shell may have gaps between its marks, so its centre is a mean and needn't be a level. Weight in a distant band can pull a mark far out, and the centre too.", "Densities of states are of both spins, and are converged to about 5%, except beside narrow peaks and in dips. Those at the Fermi level are averaged over about 0.1 eV, so beside a steep edge they take in its tail.", "The rest of the states lies in shells that aren't named, such as most elements' outer s, or in no orbital, as between the atoms. Most metals' empty p shells aren't projected on, so their neighbours' counts and shares take in part of that weight.", "The empty d shell of Ba is projected on for the shares, and not for the counts.", "The d shell of Ba is wide enough to take in part of the neighbours' states, so its weight at the Fermi level can be too high.", "These states are calculated without spin–orbit coupling, which would split Ba 5p."], "structure": {"cell": {"a": 6.71}, "sites": [["Ba", "4a", 0.1228, 0.1228, 0.1228], ["Cu", "4a", 0.3995, 0.3995, 0.3995], ["Ge", "4a", 0.8377, 0.8377, 0.8377]], "relaxed_in": "r²SCAN", "starting_structure": "a calculated one from the Alexandria database"}, "values": {"filled_shells": {"Ba 5p": {"electrons_per_atom": 6.0, "centre_eV": -13.85, "lower_mark_eV": -14.2, "upper_mark_eV": -13.3}, "Cu 3d": {"electrons_per_atom": 9.7, "centre_eV": -3.26, "lower_mark_eV": -3.8, "upper_mark_eV": -2.7}, "Ge 4s": {"electrons_per_atom": 1.7, "centre_eV": -8.38, "lower_mark_eV": -9.1, "upper_mark_eV": -4.6}, "Ge 4p": {"electrons_per_atom": 3.8, "centre_eV": -2.16, "lower_mark_eV": -4.5, "upper_mark_eV": -0.4}}, "states_at_the_fermi_level_per_eV_per_atom": 0.4, "mean_states_per_eV_per_atom_in_ranges_from_the_fermi_level": {"−1.5 to 0 eV": 0.52, "−0.3 to 0 eV": 0.59, "0 to 0.3 eV": 0.54, "0 to 1.5 eV": 0.5}, "shares_at_the_fermi_level_percent": {"Ge 4p": 48, "Ba 5d": 32, "Cu 3d": 11, "Ge 4s": 1, "the rest": 8}, "states_at_the_fermi_level_per_eV_per_atom_of_its_element": {"Ba 5d": 0.39, "Cu 3d": 0.13, "Ge 4s": 0.014, "Ge 4p": 0.59}}, "ground_state": {"method": "r²SCAN", "program": "our DFT code", "energy_above_hull_meV_per_atom": 41, "magnetic_order": "none"}, "notes_on_the_results": {"notes": ["Within 1.5 eV of the Fermi level the density of states, per eV and atom and averaged over about 0.1 eV, is highest (1.01) at +1.35 eV. Within 1.5 eV of the Fermi level it is lowest (0.004) at +0.75 eV."]}, "run_times": {"this_property": ["Our DFT code, r²SCAN single point with density of states, 2 runs (12 atoms, 6×6×6 k-mesh, 10×10×10 k-mesh for the density of states): 52 to 55 s each on 16 vCPUs (Intel Xeon).", "Of these, the runs added for the analysis of the shells (methods run: r²SCAN) used 15 vCPU-minutes.", "Of these, the runs added for the analysis of the Fermi level (methods run: r²SCAN) used 14 vCPU-minutes.", "A calculation may also rest on runs that weren't added for it."]}}